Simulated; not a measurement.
{"material": "amorphous Ti₀.₉Sm₀.₁O₁.₁₉N₀.₅₁ on monolayer MoS₂", "family": "amorphous insulators on monolayer channels", "design": {"channel": "MoS2", "host": "Ti", "guest": "Sm", "share": 0.1, "nitrogen": 0.3}, "what": "one periodic stack of amorphous Ti₀.₉Sm₀.₁O₁.₁₉N₀.₅₁ and monolayer MoS₂, with two interfaces", "formula": "Mo12Sm4Ti37H8N22O51S24", "method": "A stack is periodic, with one perfect trigonal prismatic sheet of 12 formula units between the two faces of a film of the insulator. The film was melted and quenched alone by the learned potential PET-MAD, with every mass set to 25 u, and four hydrogens on each face, which extra anions balance (two H₂O in an oxide). Restraints kept it within 21 Å, the anions apart, and each hydrogen on an anion near its face. That potential, with D3's dispersion, laid the sheet on the film and set the stack's height. Then r²SCAN+rVV10 relaxed its atoms for up to about eight steps at Γ, and r²SCAN at one other k-point lined up the sheet and the film's middle by the potentials at their atoms. The insulator's edges are medians over 6 cells of the glass alone, which PET-MAD quenched and r²SCAN relaxed. They are from PBE0 with 1/ε∞ of exact exchange, in one snapshot of PET-MAD's zero-point and 300 K vibrations. The sheet is cut from the 2H crystal, as r²SCAN+rVV10 relaxes that. Its edges are the free sheet's in HSE06, each moved as spin–orbit coupling moves r²SCAN's. The code is our DFT code, but for the crystal, the spin–orbit shifts and the glass's ε∞, which are VASP's.", "check_against_measurements": {"summary": "This method failed its check, against 20 barriers for holes by photoemission on MoS₂ and WS₂ of one or more layers. A change of insulator was 1.31 eV off (root mean square), where 0.5 was allowed and predicting no change gives 1.28. The values were 1.0 eV off, and the worst, one each of TiO₂ and ZnO, 2.5 eV. Three changes of channel on silica were 0.95 eV off, against 0.57. Six conduction edges by internal photoemission were from 0.4 eV too low to 1.4 eV too high. These figures are from before hydrogen was tethered to the anions in the melt. The channel's gap, which the barrier for electrons subtracts, is unchecked, as are the density, the permittivity and the bonds.", "properties": {}}, "known_limit": "Where our DFT code holds a lanthanide's 4f shell in the core, it uses pslibrary's PAW files with an added f projector. That projector was set by agreement with VASP, so a repeat in VASP isn't wholly independent.", "caveats": ["The barriers rest on the dipoles of the film's faces, which the potential and the assumed amount of hydrogen set, and the standard errors leave that out. The potential feels no long-range field, and nothing keeps a film unpolarised. So a stack's barriers are for the film's middle, between faces whose own can differ by 2 eV. An insulator that is grown on a sheet may meet it quite differently, and its screening of the sheet's gap isn't included.", "A stack has a gap if r²SCAN gives it over 0.3 eV at its one k-point. The others are averaged in, and the mean is unsound if they are the majority.", "The learned potential treated Sm as Y. DFT has Sm with its 4f shell in the core, so the edges leave out any 4f levels.", "By our own rule, a cell is partly crystallised if its cations' strongest Bragg peak is over half a perfect crystal's. Glassy ones have 0.15 to 0.4 of it, and some lie between.", "The hybrid's gaps of these glasses can miss those of real films by about 2 eV either way. Silica's is 9.9 eV against a measured 8.9 (Afanas'ev and Stesmans, 2000).", "The quick quench leaves defects in some films, such as molecules of water, or silicon with under four anions."], "against_photoemission": "This very pair wasn't compared. In the check's TiO₂ on monolayer MoS₂, the barrier for holes is within 0.1 eV of one group's measured value. In the check's TiO₂ on multilayer MoS₂, the barrier for holes is 2.49 eV above one group's measured value. Those two groups' measurements conflict by about 2.5 eV, once the calculated change with thickness is allowed for. Nitrogen moves the valence edge, and this design may miss by another amount.", "this_stack": {"electron_barrier_ev": 0.655, "hole_barrier_ev": 0.498, "r2scan_gap_at_one_k_point_ev": 0.118}, "mean_of_all_stacks": {"electron_barrier_ev": 0.571, "hole_barrier_ev": 0.584, "percent_with_a_gap": 93.75}, "partly_crystallised": false, "strongest_bragg_peak_of_the_cations": 0.227, "closest_pair_across_without_hydrogen": {"atoms": "S–O", "angstrom": 2.8}, "hydrogens_on_no_anion": 0, "oxygens_with_two_or_more_hydrogens": 1, "quench_ps": 14.1, "structure_from_learned_potential": {"lattice_angstrom": [[11.0, 0.0, 0.0], [-5.5, 9.526, 0.0], [0.0, 0.0, 22.509]], "sites_fractional": [["Mo", 0.2063, 0.7039, 0.0641], ["S", 0.8724, 0.3699, 0.9961], ["S", 0.8749, 0.3717, 0.1343], ["Mo", 0.3729, 0.0367, 0.0649], ["S", 0.0391, 0.7028, 0.9953], ["S", 0.0405, 0.7039, 0.1337], ["Mo", 0.2088, 0.2041, 0.0639], ["S", 0.8726, 0.8702, 0.9964], ["S", 0.8739, 0.8702, 0.1343], ["Mo", 0.3734, 0.5364, 0.064], ["S", 0.0394, 0.2029, 0.9958], ["S", 0.0451, 0.2067, 0.1327], ["Mo", 0.5387, 0.8695, 0.0654], ["S", 0.207, 0.5372, 0.9948], ["S", 0.2089, 0.5393, 0.1324], ["Mo", 0.5394, 0.3701, 0.0651], ["S", 0.2068, 0.0362, 0.9953], ["S", 0.2059, 0.0367, 0.1325], ["Mo", 0.7066, 0.703, 0.0653], ["S", 0.3744, 0.3701, 0.995], ["S", 0.373, 0.3707, 0.1335], ["Mo", 0.8732, 0.037, 0.0658], ["S", 0.5405, 0.704, 0.9959], ["S", 0.5388, 0.7023, 0.1341], ["Mo", 0.7057, 0.2046, 0.0662], ["S", 0.3742, 0.8706, 0.9963], ["S", 0.3716, 0.8697, 0.1341], ["Mo", 0.8738, 0.5374, 0.065], ["S", 0.5399, 0.2038, 0.9964], ["S", 0.5383, 0.2039, 0.1347], ["Mo", 0.0398, 0.8693, 0.0643], ["S", 0.7066, 0.5367, 0.9962], ["S", 0.7068, 0.5366, 0.1342], ["Mo", 0.0412, 0.3716, 0.0645], ["S", 0.7059, 0.0395, 0.998], ["S", 0.7041, 0.0357, 0.1343], ["Ti", 0.9651, 0.323, 0.5373], ["Ti", 0.0445, 0.264, 0.2659], ["O", 0.042, 0.7909, 0.3927], ["N", 0.6291, 0.8151, 0.5757], ["O", 0.9993, 0.3912, 0.4609], ["O", 0.2717, 0.7583, 0.2977], ["O", 0.724, 0.931, 0.8876], ["N", 0.251, 0.8838, 0.8593], ["O", 0.2068, 0.9943, 0.2687], ["Ti", 0.8859, 0.3401, 0.3862], ["O", 0.2294, 0.6507, 0.5161], ["N", 0.1933, 0.6071, 0.6904], ["N", 0.6698, 0.2126, 0.7146], ["Ti", 0.6656, 0.1419, 0.511], ["O", 0.7915, 0.8747, 0.2958], ["Ti", 0.9285, 0.6126, 0.3617], ["O", 0.4628, 0.1071, 0.4858], ["O", 0.5423, 0.7519, 0.6843], ["O", 0.4174, 0.9375, 0.7086], ["Ti", 0.3797, 0.479, 0.3847], ["Ti", 0.24, 0.8331, 0.6703], ["O", 0.2645, 0.9809, 0.6167], ["Ti", 0.6651, 0.3871, 0.7044], ["O", 0.9742, 0.344, 0.7049], ["O", 0.313, 0.094, 0.7713], ["O", 0.3696, 0.5382, 0.6132], ["O", 0.6459, 0.5817, 0.7032], ["O", 0.7692, 0.313, 0.541], ["N", 0.3776, 0.4728, 0.7514], ["O", 0.5582, 0.0221, 0.8114], ["Ti", 0.2313, 0.5781, 0.5972], ["O", 0.3196, 0.2553, 0.661], ["O", 0.823, 0.0783, 0.7767], ["O", 0.483, 0.7494, 0.8051], ["Ti", 0.5589, 0.8942, 0.6261], ["O", 0.7203, 0.1821, 0.4263], ["O", 0.0183, 0.9634, 0.739], ["Ti", 0.811, 0.1733, 0.71], ["Ti", 0.7369, 0.7624, 0.3644], ["N", 0.9167, 0.9778, 0.4036], ["O", 0.854, 0.521, 0.7176], ["O", 0.878, 0.134, 0.2366], ["Ti", 0.3975, 0.2043, 0.4467], ["N", 0.6161, 0.8614, 0.4581], ["N", 0.5967, 0.0137, 0.2874], ["Ti", 0.1796, 0.4341, 0.7476], ["Sm", 0.3246, 0.8875, 0.5242], ["N", 0.5845, 0.5497, 0.5628], ["O", 0.5476, 0.6845, 0.3589], ["Ti", 0.0941, 0.1663, 0.3773], ["O", 0.8551, 0.594, 0.5475], ["O", 0.0307, 0.5208, 0.3478], ["O", 0.526, 0.315, 0.759], ["N", 0.8367, 0.4883, 0.4175], ["Ti", 0.6809, 0.4402, 0.5533], ["Ti", 0.1503, 0.934, 0.8121], ["O", 0.3232, 0.2389, 0.5341], ["Ti", 0.5368, 0.6505, 0.7506], ["O", 0.7515, 0.3076, 0.3272], ["Ti", 0.2353, 0.1299, 0.6037], ["Ti", 0.3705, 0.4303, 0.547], ["Ti", 0.6082, 0.1451, 0.3542], ["O", 0.763, 0.6143, 0.3374], ["O", 0.7568, 0.0345, 0.6505], ["O", 0.3373, 0.4962, 0.2999], ["O", 0.0767, 0.0351, 0.8511], ["Ti", 0.2091, 0.5807, 0.3115], ["O", 0.4434, 0.1348, 0.3701], ["Ti", 0.6015, 0.6911, 0.4996], ["O", 0.3608, 0.8659, 0.4252], ["N", 0.1554, 0.5091, 0.8148], ["Ti", 0.4802, 0.8054, 0.399], ["Ti", 0.8578, 0.9642, 0.5948], ["Ti", 0.4938, 0.0992, 0.759], ["O", 0.2961, 0.6132, 0.3917], ["Sm", 0.2816, 0.7419, 0.7974], ["Ti", 0.9586, 0.7662, 0.5746], ["O", 0.551, 0.0165, 0.568], ["N", 0.1987, 0.0726, 0.4243], ["N", 0.9489, 0.2162, 0.3444], ["O", 0.476, 0.3801, 0.3874], ["O", 0.962, 0.7502, 0.8218], ["N", 0.6041, 0.9643, 0.3461], ["O", 0.0176, 0.4653, 0.5988], ["O", 0.6239, 0.362, 0.6256], ["Ti", 0.7921, 0.0355, 0.3041], ["Ti", 0.0018, 0.0777, 0.7884], ["O", 0.5836, 0.3697, 0.4818], ["Ti", 0.8131, 0.9819, 0.4704], ["O", 0.102, 0.4458, 0.2536], ["N", 0.835, 0.7952, 0.6309], ["O", 0.1478, 0.1838, 0.2986], ["Ti", 0.6593, 0.9145, 0.8148], ["Sm", 0.876, 0.7387, 0.7316], ["O", 0.0457, 0.7176, 0.6356], ["O", 0.7225, 0.7938, 0.7818], ["Ti", 0.2061, 0.5001, 0.4687], ["N", 0.8412, 0.125, 0.5275], ["O", 0.3472, 0.7844, 0.6092], ["Ti", 0.0316, 0.9146, 0.4504], ["N", 0.1425, 0.2465, 0.7607], ["N", 0.8901, 0.8963, 0.5185], ["N", 0.4134, 0.5445, 0.4768], ["O", 0.1065, 0.8594, 0.518], ["N", 0.1708, 0.3944, 0.5408], ["Ti", 0.6686, 0.4938, 0.4162], ["O", 0.051, 0.0759, 0.6084], ["Ti", 0.0049, 0.5234, 0.6743], ["Ti", 0.3265, 0.2788, 0.7431], ["O", 0.1522, 0.812, 0.7425], ["Sm", 0.258, 0.9222, 0.355], ["Ti", 0.6295, 0.6716, 0.6294], ["N", 0.7189, 0.6693, 0.444], ["N", 0.2055, 0.3438, 0.4101], ["H", 0.186, 0.0726, 0.2734], ["H", 0.4208, 0.5503, 0.2762], ["H", 0.5175, 0.9392, 0.2619], ["H", 0.2066, 0.9777, 0.2262], ["H", 0.774, 0.8921, 0.9083], ["H", 0.1284, 0.4686, 0.8565], ["H", 0.9219, 0.7434, 0.8605], ["H", 0.3057, 0.9153, 0.8979]]}, "structure_after_r2scan": {"lattice_angstrom": [[11.0, 0.0, 0.0], [-5.5, 9.526, 0.0], [0.0, 0.0, 22.509]], "sites_fractional": [["Mo", 0.2432, 0.7642, 0.0651], ["S", 0.9099, 0.4312, 0.9962], ["S", 0.9095, 0.4303, 0.1352], ["Mo", 0.4102, 0.0979, 0.0654], ["S", 0.0753, 0.7634, 0.9961], ["S", 0.0769, 0.7636, 0.1345], ["Mo", 0.2438, 0.2641, 0.065], ["S", 0.9094, 0.9297, 0.9969], ["S", 0.9099, 0.9311, 0.135], ["Mo", 0.4093, 0.5972, 0.0659], ["S", 0.0761, 0.2642, 0.9962], ["S", 0.0776, 0.2637, 0.134], ["Mo", 0.5763, 0.9306, 0.0654], ["S", 0.2432, 0.5973, 0.996], ["S", 0.2433, 0.5986, 0.1347], ["Mo", 0.5762, 0.4307, 0.0658], ["S", 0.2433, 0.0971, 0.9957], ["S", 0.2439, 0.0984, 0.1344], ["Mo", 0.7425, 0.7636, 0.0662], ["S", 0.4102, 0.4312, 0.9961], ["S", 0.4092, 0.4303, 0.1352], ["Mo", 0.9088, 0.0971, 0.0655], ["S", 0.5753, 0.7625, 0.9969], ["S", 0.5759, 0.7642, 0.1355], ["Mo", 0.7428, 0.2645, 0.0655], ["S", 0.4105, 0.931, 0.9963], ["S", 0.4094, 0.9308, 0.1348], ["Mo", 0.9092, 0.5969, 0.0658], ["S", 0.5765, 0.2648, 0.9961], ["S", 0.5763, 0.2639, 0.1351], ["Mo", 0.0767, 0.9308, 0.0654], ["S", 0.743, 0.5976, 0.9965], ["S", 0.7427, 0.597, 0.1353], ["Mo", 0.0765, 0.4314, 0.0658], ["S", 0.7426, 0.0984, 0.9963], ["S", 0.7412, 0.0972, 0.1341], ["Ti", 0.9614, 0.3085, 0.5378], ["Ti", 0.0515, 0.2532, 0.2679], ["O", 0.0264, 0.7734, 0.39], ["N", 0.6103, 0.7996, 0.5771], ["O", 0.9916, 0.3695, 0.4604], ["O", 0.2792, 0.7425, 0.2939], ["O", 0.7341, 0.93, 0.8884], ["N", 0.2382, 0.8726, 0.8641], ["O", 0.129, 0.9163, 0.262], ["Ti", 0.8867, 0.3254, 0.3864], ["O", 0.2295, 0.6318, 0.5174], ["N", 0.1789, 0.5962, 0.69], ["N", 0.6546, 0.1946, 0.7175], ["Ti", 0.6586, 0.1271, 0.5122], ["O", 0.7947, 0.8591, 0.2947], ["Ti", 0.9187, 0.5938, 0.3589], ["O", 0.4631, 0.0917, 0.4799], ["O", 0.5274, 0.7409, 0.6878], ["O", 0.3994, 0.9256, 0.7093], ["Ti", 0.3738, 0.4624, 0.3888], ["Ti", 0.2216, 0.8163, 0.6702], ["O", 0.247, 0.9634, 0.6161], ["Ti", 0.6507, 0.3682, 0.7048], ["O", 0.9638, 0.3273, 0.703], ["O", 0.3011, 0.082, 0.7766], ["O", 0.3687, 0.5323, 0.6129], ["O", 0.6335, 0.5685, 0.7035], ["O", 0.7608, 0.2963, 0.5432], ["N", 0.3633, 0.4609, 0.7486], ["O", 0.5341, 0.9912, 0.811], ["Ti", 0.2228, 0.5615, 0.5967], ["O", 0.2979, 0.2347, 0.6633], ["O", 0.8116, 0.0677, 0.7775], ["O", 0.4818, 0.7265, 0.8129], ["Ti", 0.5424, 0.8796, 0.6273], ["O", 0.7215, 0.1664, 0.4266], ["O", 0.0149, 0.9616, 0.7404], ["Ti", 0.7986, 0.1583, 0.7105], ["Ti", 0.7219, 0.7337, 0.3576], ["N", 0.9108, 0.9681, 0.4025], ["O", 0.8401, 0.4989, 0.7169], ["O", 0.8908, 0.1164, 0.2378], ["Ti", 0.3938, 0.1873, 0.4417], ["N", 0.5983, 0.8421, 0.4594], ["N", 0.6051, 0.9957, 0.2898], ["Ti", 0.1655, 0.4204, 0.7498], ["Sm", 0.3123, 0.8714, 0.5218], ["N", 0.5798, 0.5363, 0.5638], ["O", 0.5362, 0.6672, 0.353], ["Ti", 0.0947, 0.1476, 0.3784], ["O", 0.8441, 0.5748, 0.5474], ["O", 0.0241, 0.5087, 0.3427], ["O", 0.511, 0.3021, 0.7592], ["N", 0.8335, 0.4729, 0.4168], ["Ti", 0.6682, 0.4214, 0.5547], ["Ti", 0.1361, 0.9208, 0.8157], ["O", 0.3157, 0.2209, 0.5365], ["Ti", 0.5278, 0.6358, 0.7509], ["O", 0.7475, 0.2833, 0.3265], ["Ti", 0.2199, 0.1134, 0.6036], ["Ti", 0.3606, 0.4136, 0.548], ["Ti", 0.6062, 0.1259, 0.3557], ["O", 0.748, 0.5857, 0.3339], ["O", 0.7449, 0.0215, 0.6509], ["O", 0.3114, 0.456, 0.3031], ["O", 0.0589, 0.018, 0.8545], ["Ti", 0.2032, 0.5628, 0.3087], ["O", 0.4379, 0.1201, 0.3657], ["Ti", 0.5933, 0.6739, 0.4995], ["O", 0.3479, 0.8445, 0.4198], ["N", 0.144, 0.4996, 0.8159], ["Ti", 0.4683, 0.7823, 0.398], ["Ti", 0.8401, 0.9513, 0.5932], ["Ti", 0.4771, 0.0819, 0.7609], ["O", 0.2842, 0.5891, 0.3898], ["Sm", 0.2855, 0.7411, 0.7991], ["Ti", 0.9366, 0.7489, 0.5734], ["O", 0.5403, 0.0056, 0.5695], ["N", 0.1924, 0.0495, 0.4253], ["N", 0.9575, 0.2116, 0.3443], ["O", 0.4723, 0.363, 0.3861], ["O", 0.9503, 0.7379, 0.8239], ["N", 0.6117, 0.9501, 0.3491], ["O", 0.0111, 0.4585, 0.5965], ["O", 0.6064, 0.3405, 0.6267], ["Ti", 0.8012, 0.0227, 0.3075], ["Ti", 0.9896, 0.0665, 0.7913], ["O", 0.5748, 0.3525, 0.4822], ["Ti", 0.7989, 0.9647, 0.4682], ["O", 0.1, 0.4338, 0.2489], ["N", 0.8174, 0.7821, 0.6296], ["O", 0.1432, 0.1566, 0.2995], ["Ti", 0.6536, 0.8974, 0.8167], ["Sm", 0.876, 0.7279, 0.7277], ["O", 0.0253, 0.7053, 0.6387], ["O", 0.7204, 0.791, 0.7798], ["Ti", 0.2018, 0.4742, 0.4693], ["N", 0.83, 0.1041, 0.5277], ["O", 0.3344, 0.7723, 0.6113], ["Ti", 0.0178, 0.8941, 0.449], ["N", 0.1332, 0.2383, 0.767], ["N", 0.8631, 0.8682, 0.5159], ["N", 0.4078, 0.5286, 0.476], ["O", 0.0859, 0.8386, 0.5175], ["N", 0.1603, 0.37, 0.5472], ["Ti", 0.6616, 0.4743, 0.416], ["O", 0.0333, 0.0554, 0.6042], ["Ti", 0.9913, 0.5058, 0.6725], ["Ti", 0.3147, 0.2659, 0.7443], ["O", 0.1392, 0.8045, 0.7441], ["Sm", 0.2464, 0.906, 0.3482], ["Ti", 0.6125, 0.6559, 0.6292], ["N", 0.7045, 0.6503, 0.4392], ["N", 0.2012, 0.3187, 0.4153], ["H", 0.1202, 0.0015, 0.2647], ["H", 0.369, 0.4598, 0.2702], ["H", 0.528, 0.9199, 0.264], ["H", 0.1189, 0.8862, 0.2208], ["H", 0.8055, 0.9109, 0.9032], ["H", 0.1147, 0.4604, 0.8577], ["H", 0.9057, 0.7307, 0.8614], ["H", 0.3144, 0.9314, 0.8941]]}, "definitions": "The barrier for holes is the channel's valence edge less the insulator's, and that for electrons is the insulator's conduction edge less the channel's. By our own rule, the glass's valence edge passes over one filled level for every 20 anions, which in oxides usually puts it 0.2 to 0.7 eV under the highest, and with nitrogen can put it further. Its conduction edge passes over up to as many empty levels that are spread over fewer than ten atoms.", "run_times": ["r²SCAN and HSE06 on the channel in our DFT code, 2 runs (3 to 12 atoms): 8 to 30 s each on 16 vCPUs (AMD EPYC, Intel Xeon).", "melt, quench and vibrations of the glass with PET-MAD, 6 runs (105 atoms): 2,198 to 2,518 s each on 4 vCPUs (AMD EPYC).", "r²SCAN relaxation of the glass in our DFT code, 6 runs (105 atoms): 183 to 1,029 s each on 16 vCPUs (AMD EPYC, Intel Xeon).", "levels of the glass in our DFT code, once with HSE06 and twice with dielectric-dependent PBE0, 6 runs (105 atoms): 328 to 604 s each on 16 vCPUs (AMD EPYC, Intel Xeon).", "melt and quench of the film with PET-MAD, 16 runs (122 atoms): 1,576 to 4,232 s each on 4 vCPUs (AMD EPYC).", "relaxation of the sheet on the film with PET-MAD and D3, 16 runs (158 atoms): 434 to 843 s each on 4 vCPUs (AMD EPYC).", "r²SCAN+rVV10 relaxation of the stack in our DFT code, 16 runs (158 atoms): 72 to 212 s each on 16 vCPUs (AMD EPYC, Intel Xeon)."]}